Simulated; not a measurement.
{"formula": "Ca3HfZr2N6", "space_group": "C2/m", "property": "surface energy and band edges", "of": {"face": "(1 1 -2)", "termination": "3 N, with Ca3HfZr2 at 0.11 Å beneath it as cut"}, "method": {"name": "r²SCAN on a slab, with HSE06 for the band edges that are marked so", "program": "dft", "known_error": "In our tests on ten faces, ionisation energies were on average 0.4 eV off in HSE06 and 0.8 in r²SCAN, and up to 1.1 and 1.7 too low (MgO), and seven faces' affinities 0.3 and 0.4 eV off on average, and up to 0.9 and 1.2; the surface energy is untested."}, "notes": ["The cut breaks 9.0 Ca–N (2.48 to 2.49 Å), 6.0 Zr–N (2.25 Å) and 3.0 Hf–N (2.24 Å) bonds per nm², for the two new faces together.", "The slab is bare and stoichiometric. A learned potential (PET-OMat) chose its cut and starting positions, from which r²SCAN relaxed it, with its middle held. A reconstruction may have been missed.", "The values leave out spin–orbit coupling."], "values": {"surface_energy_J_per_m2": 1.08, "ionisation_energy_eV": 3.48, "electron_affinity_eV": 2.65, "ionisation_energy_hse06_eV": 3.83, "electron_affinity_hse06_eV": 2.42, "gap_at_face_eV": 0.83, "tensile_surface_stress_averaged_over_directions_N_per_m": 2.3, "outer_atoms_move_out_from_slab_middle_A": {"N": -0.1}}, "structure": {"cell": {"a": 14.691, "b": 3.3, "c": 6.767, "beta": 105.31}, "sites": [["Ca", "2a", 0, 0, 0], ["Ca", "4i", 0.3335, 0, 0.6664], ["Hf", "2c", 0, 0, 0.5], ["Zr", "4i", 0.3337, 0, 0.1672], ["N", "4i", 0.1578, 0, 0.6016], ["N", "4i", 0.1744, 0, 0.0638], ["N", "4i", 0.4927, 0, 0.2718]], "relaxed_in": "r²SCAN", "starting_structure": "a calculated one from the Alexandria database", "slab": {"atoms": 96, "thickness_A": 18.9, "surface_cell": {"a": 7.53, "b": 9.45, "gamma": 70.3}}}, "ground_state": {"method": "r²SCAN", "program": "dft", "energy_above_hull_meV_per_atom": 1, "magnetic_order": "none"}, "notes_on_the_results": {"notes": ["The remaining notes are on the crystal's structure and ground state.", "At its size, the gap in r²SCAN is typically 20 to 40% too narrow, by our tests, and can be under half the real one."]}, "run_times": {"this_property": ["The learned potential PET-OMat, first guess at the structure, which DFT may not use (12 atoms): 8 s on 4 vCPUs (Intel Xeon).", "The learned potential PET-OMat, screening and relaxations of candidate slabs, 3 runs (at most 128 atoms): from 49 s (1 face) to 5.6 min (16 faces) on 16 vCPUs (AMD EPYC), summing to 7.7 min.", "r²SCAN relaxation in a fixed cell, 6 runs (cell with vacuum): from 21 s (24 atoms, 28 k-points, 5 steps) to 73 s (132 atoms, 6 k-points, 5 steps) on 16 vCPUs, summing to 4.0 min.", "r²SCAN single point, 8 runs (cell with vacuum): from 9 s (24 atoms, 45 k-points) to 1.8 min (96 atoms, 12 k-points) on 16 vCPUs, summing to 6.9 min.", "r²SCAN single point, 4 runs: from 22 s (24 atoms, 15 k-points, cell with vacuum) to 38 s (12 atoms, 225 k-points) on 4 vCPUs (Intel Xeon), summing to 2.2 min.", "r²SCAN single point with band energies, 3 runs (cell with vacuum): from 29 s (36 atoms, 45 k-points, bands at 28 k-points) to 6.4 min (132 atoms, 9 k-points, bands at 14 k-points) on 16 vCPUs, summing to 8.3 min.", "r²SCAN single point with band energies, 2 runs (12 atoms, bands at 1 k-point): 7 s (96 k-points) and 24 s (135 k-points) on 4 vCPUs.", "HSE06 single point with band energies (12 atoms, 96 k-points, bands at 2 k-points): 28 s on 16 vCPUs (AMD EPYC).", "HSE06 single point, 3 runs (cell with vacuum): from 56 s (24 atoms, 15 k-points) to 4.3 min (84 atoms, 4 k-points) on 16 vCPUs (Intel Xeon), summing to 8.7 min.", "Together these used 9.8 vCPU-hours.", "These runs were for 3 cuts of its faces together."]}}